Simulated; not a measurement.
{"formula": "La2Pd6B", "space_group": "R-3m", "property": "orbital make-up of the electronic states", "method": {"name": "r²SCAN, with Löwdin's projections of the states", "program": "our DFT code", "known_error": "In our tests on 61 crystals, our DFT code and VASP agreed within 0.05 eV on a centre and 1 point on a share nine times in ten, but another choice of orbitals often changes a share by 10 to 60% of itself, and typically moves a centre by 0.1 eV, or by 0.3 for an early metal's d and 0.7 for a metal's p."}, "notes": ["Our DFT code projects the states on free atoms' orbitals, made orthogonal by Löwdin's method, and our own script averages over energy, so counts and shares are approximate.", "A shell's centre is the mean energy of the middle 80% of its filled states, over all its element's atoms, and its marks are the means around their 10% and 90% points. Its count includes its share of the bonds, so a formally empty shell has one too.", "Energies are from the Fermi level, and states are counted down to −12 eV, or −17 for La 5d and B 2p. A shell may have gaps between its marks, so its centre is a mean and needn't be a level. Weight in a distant band can pull a mark far out, and the centre too.", "Densities of states are of both spins, and are converged to about 5%, except beside narrow peaks and in dips. Those at the Fermi level are averaged over about 0.1 eV, so beside a steep edge they take in its tail.", "The rest of the states lies in shells that aren't named, such as most elements' outer s, or in no orbital, as between the atoms. Most metals' empty p shells aren't projected on, so their neighbours' counts and shares take in part of that weight.", "The d shell of La is wide enough to take in part of the neighbours' states, so its weight in the filled states and at the Fermi level can be too high.", "The f shell of La is empty in the free atom, so its count is mixed in from other states, and its weight in the filled states and at the Fermi level depends much on the projection."], "structure": {"cell": {"a": 5.9, "c": 15.653}, "sites": [["La", "6c", 0, 0, 0.254], ["Pd", "18h", 0.1655, 0.8345, 0.5783], ["B", "3a", 0, 0, 0]], "relaxed_in": "r²SCAN", "starting_structure": "a calculated one from the Alexandria database"}, "values": {"filled_shells": {"La 5d": {"electrons_per_atom": 2.0, "centre_eV": -3.61, "lower_mark_eV": -5.4, "upper_mark_eV": -1.1}, "La 4f": {"electrons_per_atom": 0.2, "centre_eV": -3.16, "lower_mark_eV": -4.7, "upper_mark_eV": -0.8}, "Pd 4d": {"electrons_per_atom": 9.2, "centre_eV": -3.66, "lower_mark_eV": -5.2, "upper_mark_eV": -2.3}, "B 2p": {"electrons_per_atom": 2.5, "centre_eV": -4.16, "lower_mark_eV": -6.0, "upper_mark_eV": -0.5}}, "states_at_the_fermi_level_per_eV_per_atom": 0.26, "mean_states_per_eV_per_atom_in_ranges_from_the_fermi_level": {"−1.5 to 0 eV": 0.22, "−0.3 to 0 eV": 0.25, "0 to 0.3 eV": 0.37, "0 to 1.5 eV": 0.53}, "shares_at_the_fermi_level_percent": {"Pd 4d": 34, "B 2p": 23, "La 5d": 16, "La 4f": 3, "the rest": 24}, "states_at_the_fermi_level_per_eV_per_atom_of_its_element": {"La 5d": 0.18, "La 4f": 0.037, "Pd 4d": 0.13, "B 2p": 0.53}}, "ground_state": {"method": "r²SCAN", "program": "our DFT code", "energy_above_hull_meV_per_atom": 10, "magnetic_order": "none"}, "notes_on_the_results": {"notes": ["Within 1.5 eV of the Fermi level the density of states, per eV and atom and averaged over about 0.1 eV, is highest (0.97) at +1.30 eV. Within 1.5 eV of the Fermi level it is lowest (0.16) at −0.55 eV."]}, "run_times": {"this_property": ["Our DFT code, r²SCAN single point with density of states (9 atoms, 7×7×7 k-mesh, 14×14×14 k-mesh for the density of states): 19 s on 16 vCPUs (AMD EPYC)."]}}